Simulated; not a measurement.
{"formula": "Bi4FeS7", "space_group": "C2/m", "property": "surface energy and band edges", "of": {"face": "(0 1 0)", "termination": "Bi1.5Fe0.5S2.5 (out of Bi4FeS7), with Bi2.5Fe0.5S4.5 (out of Bi4FeS7) at 1.99 Å and Bi4FeS7 at 3.98 Å beneath it as cut"}, "method": {"name": "r²SCAN on a slab", "program": "dft"}, "notes": ["The cut isn't flat, but goes round some atoms.", "The cut breaks 10.9 Bi–S (2.74 to 2.99 Å) and 2.7 Fe–S (2.70 Å) bonds per nm², for the two new faces together.", "The slab is bare and stoichiometric. A learned potential (PET-OMat) chose its cut and starting positions, from which r²SCAN relaxed it, with its middle held.", "The values leave out spin–orbit coupling.", "The remaining notes are on the crystal's structure and ground state.", "r²SCAN's large moments can open a gap in a chalcogenide or pnictide of Fe, Co or Ni that is really a metal, as FeSe is, though a real gap may also be over twice as wide.", "r²SCAN can choose the wrong magnetic order, or give one to a crystal that really has none."], "caution": "Some of these results are doubtful; see the notes after them.", "structure": {"cell": {"a": 12.75, "b": 3.985, "c": 11.936, "beta": 104.33}, "sites": [["Bi", "4i", 0.1202, 0, 0.4233], ["Bi", "4i", 0.3175, 0, 0.1563], ["Fe", "2a", 0, 0, 0], ["S", "2d", 0, 0.5, 0.5], ["S", "4i", 0.0306, 0, 0.8103], ["S", "4i", 0.2535, 0, 0.6395], ["S", "4i", 0.3534, 0, 0.9505]], "relaxed_in": "r²SCAN", "starting_structure": "a measured one from the Crystallography Open Database", "slab": {"atoms": 216, "thickness_A": 17.9, "surface_cell": {"a": 12.75, "b": 23.87, "gamma": 104.3}}}, "values": {"surface_energy_J_per_m2": null, "ionisation_energy_eV": null, "electron_affinity_eV": null}, "ground_state": {"method": "r²SCAN", "program": "dft", "energy_above_hull_meV_per_atom": 31, "magnetic_order": "antiferromagnetic"}, "notes_on_the_results": {"notes": ["More than 3.5 Å below the face, neighbouring atoms move 0.8 Å against each other as the slab relaxes, so it may no longer be a piece of this crystal. So its figures are unreliable, and none is given as a value."], "on_the_method": {"known_error": "None applies, since it gives no value."}}, "run_times": {"this_property": ["The learned potential PET-OMat, first guess at the structure, which DFT may not use (24 atoms): 7 s on 4 vCPUs (Intel Xeon).", "The learned potential PET-OMat, screening and relaxations of candidate slabs, 4 runs: from 8 s (at most 96 atoms) to 17 min (at most 96 atoms, 14 faces) on 16 vCPUs, summing to 22 min.", "r²SCAN single point, 10 runs (spin-polarised): from 26 s (24 atoms, 10 k-points, cell with vacuum) to 7.3 min (144 atoms, 6 k-points, cell with vacuum) on 16 vCPUs (AMD EPYC), summing to 26 min.", "r²SCAN single point, 4 runs (6 k-points, spin-polarised, cell with vacuum): from 5.8 min (144 atoms) to 47 min (216 atoms) on 32 vCPUs, summing to 86 min.", "r²SCAN relaxation in a fixed cell, 4 runs (spin-polarised, cell with vacuum): from 55 s (24 atoms, 12 k-points, 7 steps) to 5.3 min (144 atoms, 2 k-points, 7 steps) on 16 vCPUs (AMD EPYC), summing to 13 min.", "r²SCAN relaxation in a fixed cell, 4 runs (spin-polarised, cell with vacuum): from 7.9 min (144 atoms, 4 k-points, 9 steps) to 36 min (216 atoms, 2 k-points, 12 steps) on 32 vCPUs (AMD EPYC), summing to 64 min.", "r²SCAN single point with band energies, 4 runs (spin-polarised): from 16 s (24 atoms, 20 k-points, bands at 1 k-point) to 12 min (144 atoms, 6 k-points, bands at 14 k-points, cell with vacuum) on 16 vCPUs (AMD EPYC), summing to 17 min.", "r²SCAN single point with band energies, 2 runs (216 atoms, 6 k-points, bands at 10 k-points, spin-polarised, cell with vacuum): 25 to 42 min each on 32 vCPUs (Intel Xeon).", "HSE06 single point with band energies (24 atoms, 20 k-points, bands at 2 k-points, spin-polarised): 93 s on 32 vCPUs (AMD EPYC).", "HSE06 single point (24 atoms, 10 k-points, spin-polarised, cell with vacuum): 73 min on 16 vCPUs (AMD EPYC).", "HSE06 single point, with its SCF unconverged (96 atoms, 2 k-points, spin-polarised, cell with vacuum): 44 min on 32 vCPUs (Intel Xeon).", "HSE06 single point, out of memory (96 atoms, 2 k-points, spin-polarised, cell with vacuum): 13 s on 16 vCPUs (AMD EPYC).", "Together these used 180 vCPU-hours.", "These runs were for 4 cuts of its faces together."]}}